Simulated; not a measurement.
{"formula": "CaRuRhB2", "space_group": "I-4m2", "property": "optical response and colour of a metal", "method": {"name": "r²SCAN", "program": "dft", "known_error": "In our tests on 21 metals, its reflectance near 633 nm missed the measured one by 4 percentage points in the median, but by 19 to 28 in copper, TiN and AuAl₂, and in an earlier test by 38 in VN."}, "notes": ["The spectrum is that of independent particles, without local fields or spin–orbit coupling. The free electrons' damping isn't calculated, but taken as 0.1 eV. The transitions between bands are smeared by 0.1 eV, and their lifetimes, which would smooth peaks and dips, are left out.", "A reflectance is a flat surface's at normal incidence, and the colour is that of its mirror reflection in daylight. They and ε are means over polarisations. The film is free-standing and has that mean ε, and the sunlight is AM1.5G. The sphere is far smaller than the wavelength, and a value for a range is a mean over photon energy. The dip is the lowest clear local minimum from 390 to 750 nm, and its place is only rough.", "The lowest plasmon is taken as the first energy at which ε₁ rises through zero with an ε₂ under 2, or under 5 if that zero is sharp. The strongest peak of energy loss can lie far higher. Over 8 eV ε₁ often grazes zero, so the plasmon can be many eV wide, and another zero could have counted. Its energy hasn't been tested against measurement."], "caution": "The crystal's structure or ground state is in some doubt; see the notes after the results.", "values": {"unscreened_plasma_energy_of_free_electrons_eV": 4.11, "least_unscreened_plasma_energy_over_polarisations_eV": 2.79, "polarisation_of_plasmon_and_onset": "across c", "lowest_plasmon_eV": 14.48, "interband_onset_eV": null, "reflectance_percent": {"450 nm": 29, "550 nm": 41, "633 nm": 39, "650 nm": 38}, "permittivity_at_633_nm": {"ε1": 9.7, "ε2": 12}, "dip_in_reflectance": {"wavelength_nm": 450, "reflectance_percent": 29}, "interband_ε2": {"0.5 eV": 0.21, "0.75 eV": 0.17, "1 eV": 3.5, "1.25 eV": 6.6, "1.5 eV": 5.6, "2 eV": 12, "3 eV": 8.3, "5 eV": 7.5}, "colour_CIELAB": {"L*": 69, "a*": -5, "b*": 11, "C*": 12}, "sunlight_absorbed_by_an_opaque_piece_percent": 61, "daylight_through_a_10_nm_film_percent": 35, "width_of_hyperbolic_range_eV": 0.0, "absorption_of_a_small_sphere_in_water_um2_per_um3": {"400 to 700 nm": 13, "700 to 1350 nm": 7.2}, "mean_interband_ε2_from_800_to_2500_nm": 3.4}, "structure": {"cell": {"a": 3.948, "c": 9.78}, "sites": [["Ca", "2a", 0, 0, 0], ["Ru", "2c", 0, 0.5, 0.25], ["Rh", "2d", 0, 0.5, 0.75], ["B", "4e", 0, 0, 0.3184]], "relaxed_in": "r²SCAN", "starting_structure": "a calculated one from the Alexandria database"}, "ground_state": {"method": "r²SCAN", "program": "dft", "energy_above_hull_meV_per_atom": 42, "magnetic_order": "none"}, "notes_on_the_results": {"notes": ["The free electrons' plasma energy is 4.11 eV (4.6 across c and 2.8 along c). The plasmon is given for light polarised across c, where the crystal conducts best. That polarisation's ε₁ first rises through zero at 1.01 eV, but with an ε₂ of 7.5 that is too damped to count as a plasmon. The lowest zero that is sharp, or has little loss, is the plasmon at 14.48 eV. By axis, the lowest plasmons are: none under 8 eV (a zero at 1.01 eV is too damped) across c and 0.90 eV along c.", "Up to 8 eV, the mean ε₂ of the transitions between bands has local peaks of 13 at 2.2 eV, 9.7 at 3.4 eV and 8.8 at 5.2 eV. For light polarised across c, the ε₂ of the transitions between bands is already over 1 at 0.3 eV, the lowest energy that is looked at, so no onset is given. But it falls under 1 higher up. Counting only energies below 5 eV, it stays there longest from 0.40 eV, and that stretch ends at 0.83 eV. A clear window, in which it stays under 1 just above the plasmon, is looked for only where the plasmon lies under 5 eV.", "At 633 nm, by axis, ε is 10 + 16i across c and 8.5 + 4.2i along c. Depending on the polarisation, it reflects 45% across c and 27% along c, a contrast of 18 points.", "Between 0.5 and 5 eV, a small sphere of it in water absorbs with its most prominent peak at 0.78 eV, where its cross-section for each volume is 18 μm² per μm³ and ε is −3.3 + 1.6i for the polarisation that absorbs most. By 5 eV that cross-section has risen further, to 35. The sphere's plasmon needs ε₁ near −3.5 and a small ε₂.", "From 6.82 eV to 8 eV, the highest that is looked at, ε₁ is negative for one polarisation and positive for another, and that is the widest of several such stretches. But to count as hyperbolic it has to be larger in size than ε₂ in both, and no such range is 0.05 eV wide. Within that stretch it comes nearest at 7.68 eV, where ε is −1.0 + 5.2i across c and 1.7 + 6.2i along c.", "The remaining notes are on the crystal's structure and ground state.", "The crystal lies 42 meV per atom above another structure of this formula, one from our own calculations in space group C2/c."]}, "run_times": {"this_property": ["r²SCAN single point with independent-particle optics (5 atoms, 864 k-points, 64 bands, k·p interpolation between the k-points): 46 s on 4 vCPUs (AMD EPYC)."]}}